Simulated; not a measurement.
{"formula": "LaAuZn3", "space_group": "Cmcm", "property": "surface energy and work function", "of": {"face": "(1 1 0)", "termination": "Au, with La at 0.66 Å beneath it as cut"}, "method": {"name": "r²SCAN on a slab", "program": "dft", "known_error": "In our r²SCAN tests, work functions were 0.2 eV too low on average and up to 0.7 (37 faces of 16 crystals), and five elements' mean surface energies within 21% of measurement; compounds' are untested."}, "notes": ["The surface stress is rough: in our test on one face of a metal, it went from 0.8 to 1.9 N/m with the mesh and the thickness.", "The cut breaks 16.4 La–Zn (3.30 to 3.39 Å), 10.9 Au–Zn (2.63 Å) and 10.9 La–Au (3.58 to 3.61 Å) bonds per nm², for the two new faces together.", "The slab is bare and stoichiometric. A learned potential (PET-OMat) chose its cut and starting positions, from which r²SCAN relaxed it. A reconstruction may have been missed, and no other thickness was tried.", "The values leave out spin–orbit coupling."], "structure": {"cell": {"a": 6.354, "b": 10.518, "c": 5.97}, "sites": [["La", "4c", 0, 0.2682, 0.25], ["Au", "4c", 0, 0.6113, 0.25], ["Zn", "4c", 0, 0.8543, 0.25], ["Zn", "8e", 0.2125, 0, 0]], "relaxed_in": "r²SCAN", "starting_structure": "a calculated one from the Alexandria database", "slab": {"atoms": 30, "thickness_A": 16.3, "surface_cell": {"a": 5.97, "b": 6.14, "gamma": 90.0}}}, "values": {"surface_energy_J_per_m2": 0.96, "work_function_eV": 3.57, "tensile_surface_stress_averaged_over_directions_N_per_m": 0.3, "outer_atoms_move_out_from_slab_middle_A": {"Au": -0.55}}, "ground_state": {"method": "r²SCAN", "program": "dft", "energy_above_hull_meV_per_atom": 11, "magnetic_order": "none"}, "notes_on_the_results": {"notes": ["Another cut of this face gives 1.01 J/m²."]}, "run_times": {"this_property": ["The learned potential PET-OMat, first guess at the structure, which DFT may not use (10 atoms): 7 s on 4 vCPUs (Intel Xeon).", "The learned potential PET-OMat, screening and relaxations of candidate slabs, 3 runs (at most 112 atoms): from 64 s (1 face) to 3.9 min (13 faces) on 16 vCPUs (AMD EPYC), summing to 6.1 min.", "r²SCAN relaxation in a fixed cell, 5 runs (cell with vacuum): from 39 s (30 atoms, 42 k-points, 4 steps) to 3.0 min (60 atoms, 24 k-points, 6 steps) on 16 vCPUs, summing to 7.1 min.", "r²SCAN single point, 9 runs: from 7 s (10 atoms, 891 k-points) to 3.4 min (60 atoms, 54 k-points, cell with vacuum) on 16 vCPUs, summing to 11 min.", "Together these used 6.4 vCPU-hours.", "These runs were for 5 cuts of its faces together."]}}